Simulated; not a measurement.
{"series": "A free film of a compound in the phase polar orthorhombic (Pca2₁) with (101) faces, 8 layers of cations thick, at its crystal's own lattice, with 1 × (H2O taken up) on each face of the cell", "what_changes": "the compound", "about": "These values are gathered from the members' own records, and the series may have further members that aren't given here. A pair of members is compared in the methods that have both. The methods disagree on it if two put it in opposite orders, each by more than any stated margin, and it's otherwise too close to tell if one is within that margin. Signs are counted likewise. A percentage is null where the mean size is within the margin. Agreement between methods doesn't show that they're right.", "quantities": [{"quantity": "the film's energy over the compound's usual crystal, against free H2O at 0 K, in meV per cation", "methods_and_checks": ["Single points, in VASP unless another code is named, on r²SCAN+rVV10 structures that the learned potential PET-MAD searched, at 0 K with static nuclei. One-shot HSE06 is HSE06's energy and levels on r²SCAN+rVV10's orbitals, without self-consistency. r²SCAN+rVV10's adsorption energies of water, with no vibrations, against 10 heats measured on oxides' powders: 39% off on average (our mark is 25%), and 10 are too large in size; the changes between them are 59% off (mark 50%), and 26 of 33 go the right way. This missed our marks. r²SCAN+rVV10's adsorption energies of water and ammonia, with no vibrations, against 6 from thermal desorption off single faces of TiO2 and MgO: 24% off on average (our mark is 25%), and 5 are too large in size; the changes between them are 40% off (mark 50%), and 6 of 6 go the right way. This met our marks. r²SCAN+rVV10's surface energies with water, against 7 measured on powders: 62% off on average (our mark is 25%), and 0 are too large in size; the changes between them are 92% off (mark 50%), and 13 of 17 go the right way. This missed our marks. A search with twice the effort, from another seed, found a lower form, by over 0.02 J/m², in 3 of 34 films with an ending or moved ions that keep their phase. The largest gain was 0.09 J/m², or 8% of their mean surface energy. The records give the forms so found, but a film with no such start may have missed as much."], "members": [{"member": "HfO2", "note": "A film that we count as having left this phase is 0.08 J/m² lower in r²SCAN+rVV10. Its faces have over 11 μC/cm² of uncancelled charge. The bare film that its change counts from is only metastable, 0.27 J/m² over one that has left the phase, in r²SCAN+rVV10.", "r²SCAN+rVV10": 397.6, "r²SCAN": 350.7, "PBEsol": 329.5, "LDA": 346.5, "one-shot HSE06": 327.1}, {"member": "ZrO2", "note": "A film that we count as having left this phase is 0.19 J/m² lower in r²SCAN+rVV10. Its faces have over 11 μC/cm² of uncancelled charge. Any faces with which it leaves its phase are passed over, so its faces needn't be those that it has at other thicknesses. The bare film that its change counts from is only metastable, 0.24 J/m² over one that has left the phase, in r²SCAN+rVV10.", "r²SCAN+rVV10": 382.7, "r²SCAN": 339.5, "PBEsol": 318.6, "LDA": 333.7, "one-shot HSE06": 322.3}, {"member": "Hf0.5Zr0.5O2", "note": "A film that we count as having left this phase is 0.08 J/m² lower in r²SCAN+rVV10. Its faces have over 11 μC/cm² of uncancelled charge. The bare film that its change counts from is only metastable, 0.21 J/m² over one that has left the phase, in r²SCAN+rVV10.", "r²SCAN+rVV10": 367.2, "r²SCAN": 322.7, "PBEsol": 304.7, "LDA": 319.1, "one-shot HSE06": 304.0}], "agreement": {"margin": 3.0, "all methods": {"on_each_member's_sign": {"agree": 3, "disagree": 0}, "on_each_pair's_order": {"agree": 3, "disagree": 0}}, "r²SCAN against r²SCAN+rVV10": {"on_each_member's_sign": {"agree": 3, "disagree": 0}, "on_each_pair's_order": {"agree": 3, "disagree": 0}, "mean_difference": -44.9, "mean_absolute_difference_as_percent_of_the_mean_size": 11.7, "mean_absolute_difference_in_changes_between_members_as_percent_of_their_mean_size": 12.2}, "PBEsol against r²SCAN+rVV10": {"on_each_member's_sign": {"agree": 3, "disagree": 0}, "on_each_pair's_order": {"agree": 3, "disagree": 0}, "mean_difference": -64.9, "mean_absolute_difference_as_percent_of_the_mean_size": 17.0, "mean_absolute_difference_in_changes_between_members_as_percent_of_their_mean_size": 18.4}, "LDA against r²SCAN+rVV10": {"on_each_member's_sign": {"agree": 3, "disagree": 0}, "on_each_pair's_order": {"agree": 3, "disagree": 0}, "mean_difference": -49.4, "mean_absolute_difference_as_percent_of_the_mean_size": 12.9, "mean_absolute_difference_in_changes_between_members_as_percent_of_their_mean_size": 9.9}, "one-shot HSE06 against r²SCAN+rVV10": {"on_each_member's_sign": {"agree": 3, "disagree": 0}, "on_each_pair's_order": {"agree": 3, "disagree": 0}, "mean_difference": -64.7, "mean_absolute_difference_as_percent_of_the_mean_size": 16.9, "mean_absolute_difference_in_changes_between_members_as_percent_of_their_mean_size": 33.2}}}, {"quantity": "the film's gap, in eV", "methods_and_checks": ["Single points, in VASP unless another code is named, on r²SCAN+rVV10 structures that the learned potential PET-MAD searched, at 0 K with static nuclei. One-shot HSE06 is HSE06's energy and levels on r²SCAN+rVV10's orbitals, without self-consistency. The crystals' ionisation energies in HSE06, one-shot or self-consistent, against 9 from photoemission on oxides and GaN: 7% off on average (our mark is 10%), and 3 are too large in size; the changes between them are 71% off (mark 50%), and 24 of 27 go the right way. This missed our marks. A search with twice the effort, from another seed, found a lower form, by over 0.02 J/m², in 3 of 34 films with an ending or moved ions that keep their phase. The largest gain was 0.09 J/m², or 8% of their mean surface energy. The records give the forms so found, but a film with no such start may have missed as much. With hydrogen on the faces, the levels depend on which of several nearly tied arrangements is lowest. In 33 of our first 94 watered films with several forms, those within 0.1 eV of each other differed by over 0.5 eV in the vacuum's step, and by up to 1.9 eV, or 30% of an ionisation energy. One-shot gaps are wider than self-consistent ones by 10% in TiO2, 32% in CeO2, and within 5% of them in our other compounds that had both."], "members": [{"member": "HfO2", "note": "A film that we count as having left this phase is 0.08 J/m² lower in r²SCAN+rVV10. Its faces have over 11 μC/cm² of uncancelled charge. The bare film that its change counts from is only metastable, 0.27 J/m² over one that has left the phase, in r²SCAN+rVV10.", "r²SCAN+rVV10": 3.3, "one-shot HSE06": 4.37}, {"member": "ZrO2", "note": "A film that we count as having left this phase is 0.19 J/m² lower in r²SCAN+rVV10. Its faces have over 11 μC/cm² of uncancelled charge. Any faces with which it leaves its phase are passed over, so its faces needn't be those that it has at other thicknesses. The bare film that its change counts from is only metastable, 0.24 J/m² over one that has left the phase, in r²SCAN+rVV10.", "r²SCAN+rVV10": 3.08, "one-shot HSE06": 4.31}, {"member": "Hf0.5Zr0.5O2", "note": "A film that we count as having left this phase is 0.08 J/m² lower in r²SCAN+rVV10. Its faces have over 11 μC/cm² of uncancelled charge. The bare film that its change counts from is only metastable, 0.21 J/m² over one that has left the phase, in r²SCAN+rVV10.", "r²SCAN+rVV10": 3.35, "one-shot HSE06": 4.6}], "agreement": {"margin": 0.05, "one-shot HSE06 against r²SCAN+rVV10": {"on_each_member's_sign": {"agree": 3, "disagree": 0}, "on_each_pair's_order": {"agree": 2, "disagree": 0, "too_close_to_tell": 1}, "mean_difference": 1.18, "mean_absolute_difference_as_percent_of_the_mean_size": 36.5, "mean_absolute_difference_in_changes_between_members_as_percent_of_their_mean_size": 66.7}}}, {"quantity": "the energy of the change from the bare film, against free H2O at 0 K, in eV for each (H2O taken up)", "methods_and_checks": ["Single points, in VASP unless another code is named, on r²SCAN+rVV10 structures that the learned potential PET-MAD searched, at 0 K with static nuclei. One-shot HSE06 is HSE06's energy and levels on r²SCAN+rVV10's orbitals, without self-consistency. r²SCAN+rVV10's adsorption energies of water, with no vibrations, against 10 heats measured on oxides' powders: 39% off on average (our mark is 25%), and 10 are too large in size; the changes between them are 59% off (mark 50%), and 26 of 33 go the right way. This missed our marks. r²SCAN+rVV10's adsorption energies of water and ammonia, with no vibrations, against 6 from thermal desorption off single faces of TiO2 and MgO: 24% off on average (our mark is 25%), and 5 are too large in size; the changes between them are 40% off (mark 50%), and 6 of 6 go the right way. This met our marks. r²SCAN+rVV10's surface energies with water, against 7 measured on powders: 62% off on average (our mark is 25%), and 0 are too large in size; the changes between them are 92% off (mark 50%), and 13 of 17 go the right way. This missed our marks. A search with twice the effort, from another seed, found a lower form, by over 0.02 J/m², in 3 of 34 films with an ending or moved ions that keep their phase. The largest gain was 0.09 J/m², or 8% of their mean surface energy. The records give the forms so found, but a film with no such start may have missed as much."], "members": [{"member": "HfO2", "note": "A film that we count as having left this phase is 0.08 J/m² lower in r²SCAN+rVV10. Its faces have over 11 μC/cm² of uncancelled charge. The bare film that its change counts from is only metastable, 0.27 J/m² over one that has left the phase, in r²SCAN+rVV10.", "r²SCAN+rVV10": -2.561, "r²SCAN": -2.454, "PBEsol": -2.319, "LDA": -2.628, "one-shot HSE06": -2.345}, {"member": "ZrO2", "note": "A film that we count as having left this phase is 0.19 J/m² lower in r²SCAN+rVV10. Its faces have over 11 μC/cm² of uncancelled charge. Any faces with which it leaves its phase are passed over, so its faces needn't be those that it has at other thicknesses. The bare film that its change counts from is only metastable, 0.24 J/m² over one that has left the phase, in r²SCAN+rVV10.", "r²SCAN+rVV10": -2.177, "r²SCAN": -2.083, "PBEsol": -1.998, "LDA": -2.333, "one-shot HSE06": -2.041}, {"member": "Hf0.5Zr0.5O2", "note": "A film that we count as having left this phase is 0.08 J/m² lower in r²SCAN+rVV10. Its faces have over 11 μC/cm² of uncancelled charge. The bare film that its change counts from is only metastable, 0.21 J/m² over one that has left the phase, in r²SCAN+rVV10.", "r²SCAN+rVV10": -2.442, "r²SCAN": -2.337, "PBEsol": -2.212, "LDA": -2.516, "one-shot HSE06": -2.239}], "agreement": {"margin": 0.03, "all methods": {"on_each_member's_sign": {"agree": 3, "disagree": 0}, "on_each_pair's_order": {"agree": 3, "disagree": 0}}, "r²SCAN against r²SCAN+rVV10": {"on_each_member's_sign": {"agree": 3, "disagree": 0}, "on_each_pair's_order": {"agree": 3, "disagree": 0}, "mean_difference": 0.102, "mean_absolute_difference_as_percent_of_the_mean_size": 4.3, "mean_absolute_difference_in_changes_between_members_as_percent_of_their_mean_size": 3.4}, "PBEsol against r²SCAN+rVV10": {"on_each_member's_sign": {"agree": 3, "disagree": 0}, "on_each_pair's_order": {"agree": 3, "disagree": 0}, "mean_difference": 0.217, "mean_absolute_difference_as_percent_of_the_mean_size": 9.1, "mean_absolute_difference_in_changes_between_members_as_percent_of_their_mean_size": 16.4}, "LDA against r²SCAN+rVV10": {"on_each_member's_sign": {"agree": 3, "disagree": 0}, "on_each_pair's_order": {"agree": 3, "disagree": 0}, "mean_difference": -0.099, "mean_absolute_difference_as_percent_of_the_mean_size": 4.1, "mean_absolute_difference_in_changes_between_members_as_percent_of_their_mean_size": 23.2}, "one-shot HSE06 against r²SCAN+rVV10": {"on_each_member's_sign": {"agree": 3, "disagree": 0}, "on_each_pair's_order": {"agree": 3, "disagree": 0}, "mean_difference": 0.185, "mean_absolute_difference_as_percent_of_the_mean_size": 7.7, "mean_absolute_difference_in_changes_between_members_as_percent_of_their_mean_size": 20.8}}}, {"quantity": "the vacuum's level beside the polarisation's negative face, over that beside its positive one, in eV", "methods_and_checks": ["Single points, in VASP unless another code is named, on r²SCAN+rVV10 structures that the learned potential PET-MAD searched, at 0 K with static nuclei. One-shot HSE06 is HSE06's energy and levels on r²SCAN+rVV10's orbitals, without self-consistency. It hasn't been checked against measurements. A search with twice the effort, from another seed, found a lower form, by over 0.02 J/m², in 3 of 34 films with an ending or moved ions that keep their phase. The largest gain was 0.09 J/m², or 8% of their mean surface energy. The records give the forms so found, but a film with no such start may have missed as much. With hydrogen on the faces, the levels depend on which of several nearly tied arrangements is lowest. In 33 of our first 94 watered films with several forms, those within 0.1 eV of each other differed by over 0.5 eV in the vacuum's step, and by up to 1.9 eV, or 30% of an ionisation energy."], "members": [{"member": "HfO2", "note": "A film that we count as having left this phase is 0.08 J/m² lower in r²SCAN+rVV10. Its faces have over 11 μC/cm² of uncancelled charge. The bare film that its change counts from is only metastable, 0.27 J/m² over one that has left the phase, in r²SCAN+rVV10.", "r²SCAN+rVV10": 2.26, "r²SCAN": 2.27, "PBEsol": 2.05, "LDA": 2.0}, {"member": "ZrO2", "note": "A film that we count as having left this phase is 0.19 J/m² lower in r²SCAN+rVV10. Its faces have over 11 μC/cm² of uncancelled charge. Any faces with which it leaves its phase are passed over, so its faces needn't be those that it has at other thicknesses. The bare film that its change counts from is only metastable, 0.24 J/m² over one that has left the phase, in r²SCAN+rVV10.", "r²SCAN+rVV10": 1.61, "r²SCAN": 1.61, "PBEsol": 1.45, "LDA": 1.45}, {"member": "Hf0.5Zr0.5O2", "note": "A film that we count as having left this phase is 0.08 J/m² lower in r²SCAN+rVV10. Its faces have over 11 μC/cm² of uncancelled charge. The bare film that its change counts from is only metastable, 0.21 J/m² over one that has left the phase, in r²SCAN+rVV10.", "r²SCAN+rVV10": 1.9, "r²SCAN": 1.91, "PBEsol": 1.71, "LDA": 1.69}], "agreement": {"margin": 0.05, "all methods": {"on_each_member's_sign": {"agree": 3, "disagree": 0}, "on_each_pair's_order": {"agree": 3, "disagree": 0}}, "r²SCAN against r²SCAN+rVV10": {"on_each_member's_sign": {"agree": 3, "disagree": 0}, "on_each_pair's_order": {"agree": 3, "disagree": 0}, "mean_difference": 0.00667, "mean_absolute_difference_as_percent_of_the_mean_size": 0.3, "mean_absolute_difference_in_changes_between_members_as_percent_of_their_mean_size": 1.5}, "PBEsol against r²SCAN+rVV10": {"on_each_member's_sign": {"agree": 3, "disagree": 0}, "on_each_pair's_order": {"agree": 3, "disagree": 0}, "mean_difference": -0.187, "mean_absolute_difference_as_percent_of_the_mean_size": 9.7, "mean_absolute_difference_in_changes_between_members_as_percent_of_their_mean_size": 7.7}, "LDA against r²SCAN+rVV10": {"on_each_member's_sign": {"agree": 3, "disagree": 0}, "on_each_pair's_order": {"agree": 3, "disagree": 0}, "mean_difference": -0.21, "mean_absolute_difference_as_percent_of_the_mean_size": 10.9, "mean_absolute_difference_in_changes_between_members_as_percent_of_their_mean_size": 15.4}}}, {"quantity": "the polar shift in the film's middle, as a percentage of the crystal's", "methods_and_checks": ["Single points, in VASP unless another code is named, on r²SCAN+rVV10 structures that the learned potential PET-MAD searched, at 0 K with static nuclei. One-shot HSE06 is HSE06's energy and levels on r²SCAN+rVV10's orbitals, without self-consistency. It hasn't been checked against measurements. A search with twice the effort, from another seed, found a lower form, by over 0.02 J/m², in 3 of 34 films with an ending or moved ions that keep their phase. The largest gain was 0.09 J/m², or 8% of their mean surface energy. The records give the forms so found, but a film with no such start may have missed as much. With hydrogen on the faces, the levels depend on which of several nearly tied arrangements is lowest. In 33 of our first 94 watered films with several forms, those within 0.1 eV of each other differed by over 0.5 eV in the vacuum's step, and by up to 1.9 eV, or 30% of an ionisation energy."], "members": [{"member": "HfO2", "note": "A film that we count as having left this phase is 0.08 J/m² lower in r²SCAN+rVV10. Its faces have over 11 μC/cm² of uncancelled charge. The bare film that its change counts from is only metastable, 0.27 J/m² over one that has left the phase, in r²SCAN+rVV10.", "r²SCAN+rVV10": 49.0}, {"member": "ZrO2", "note": "A film that we count as having left this phase is 0.19 J/m² lower in r²SCAN+rVV10. Its faces have over 11 μC/cm² of uncancelled charge. Any faces with which it leaves its phase are passed over, so its faces needn't be those that it has at other thicknesses. The bare film that its change counts from is only metastable, 0.24 J/m² over one that has left the phase, in r²SCAN+rVV10.", "r²SCAN+rVV10": 48.0}, {"member": "Hf0.5Zr0.5O2", "note": "A film that we count as having left this phase is 0.08 J/m² lower in r²SCAN+rVV10. Its faces have over 11 μC/cm² of uncancelled charge. The bare film that its change counts from is only metastable, 0.21 J/m² over one that has left the phase, in r²SCAN+rVV10.", "r²SCAN+rVV10": 49.0}]}]}